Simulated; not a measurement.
{"formula": "RbH", "space_group": "Fm-3m", "property": "relaxed structure and ground state", "method": {"name": "r²SCANh", "program": "dft", "in_general": "The crystal is relaxed with density functional theory in a plane-wave PAW code, using r²SCANh, a hybrid of r²SCAN with a tenth of exact exchange, with spin. DFT starts from a learned potential's guess (PET-MAD or PET-OMat) where that lies near the starting structure, and from the starting structure too where the guess goes far. A few collinear magnetic orders are tried wherever a moment survives, and the relaxation keeps the starting symmetry unless such an order lowers it. All this is at 0 K, for perfectly ordered crystals, without zero-point energy, spin–orbit coupling, a Hubbard U or long-range dispersion forces. Here r²SCAN relaxes each crystal first and searches its magnetic orders. r²SCANh then relaxes it again on a coarser k-mesh, and its energy is corrected to the usual mesh by the change that r²SCAN shows between the two. That leaves an error of about 2 meV per atom in an insulator, and up to 20 in a metal. Where both functionals give a crystal no moments and a gap of over 0.15 eV, and r²SCAN shows that the coarser mesh displaces its structure, that is corrected in the same way."}, "structure": {"cell": {"a": 6.004}, "sites": [["Rb", "4a", 0, 0, 0], ["H", "4b", 0.5, 0.5, 0.5]], "relaxed_in": "r²SCANh", "starting_structure": "a measured one, of the deuterated compound, from the Crystallography Open Database", "before_relaxation": {"space_group": "Fm-3m", "cell": {"a": 6.026}, "sites": [["Rb", "4a", 0, 0, 0], ["H", "4b", 0.5, 0.5, 0.5]]}}, "values": {"volume_Å3_per_atom": 27.05, "density_g_per_cm3": 2.65, "formation_energy_eV_per_atom": -0.26, "band_gap_eV": 3.92, "least_direct_gap_eV": 3.92, "magnetic_order": "none"}, "measured": ["Measured at 298 K: a = 6.026 Å (Fahlquist et al., Journal of the American Chemical Society, 2011; COD 4106785). That crystal had deuterium in place of hydrogen. The relaxed volume is 1.1% smaller."], "notes_on_the_results": {"notes": ["Relaxed RbH: space group Fm-3m, 2 atoms in the primitive cell, 27.05 Å³ per atom, 2.65 g/cm³", "Neighbours: Rb has 6 H at 3.00 Å [RbH₆ octahedron]. H has 6 Rb at 3.00 Å.", "Formation energy: −0.260 eV per atom, from bcc Rb (space group Im-3m) and H₂ molecules.", "Magnetism: no moments.", "r²SCAN had relaxed the crystal to 27.06 Å³ per atom.", "Band gap (r²SCANh): 3.92 eV, direct, at L. On this structure r²SCAN's gap is 3.32 eV, and direct."]}, "run_times": {"this_calculation": ["r²SCAN single point, 3 runs (2 atoms): from 2 s (6×6×6 k-mesh, spin-polarised) to 2 s (4×4×4 k-mesh) on 4 vCPUs (AMD EPYC), summing to 6 s.", "r²SCAN relaxation, 2 runs (2 atoms): 3 s (6×6×6 k-mesh, 5 steps) and 9 s (9×9×9 k-mesh, 2 steps) on 4 vCPUs (AMD EPYC).", "r²SCANh relaxation (2 atoms, 4×4×4 k-mesh, 4 steps): 4 s on 16 vCPUs (AMD EPYC).", "r²SCAN single point with band energies, 2 runs (2 atoms, 6×6×6 k-mesh): 2 s (bands at 47 k-points) and 2 s (bands at 3 k-points) on 4 vCPUs (AMD EPYC).", "r²SCANh single point with band energies (2 atoms, 5×5×5 k-mesh, bands at 1 k-point): 5 s on 16 vCPUs (Intel Xeon).", "Together these used 3.9 vCPU-minutes."]}}